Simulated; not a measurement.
{"formula": "La3Au2In3", "space_group": "P-62m", "property": "optical response and colour of a metal", "method": {"name": "r²SCAN", "program": "dft", "known_error": "In our tests on 21 metals, its reflectance near 633 nm missed the measured one by 4 percentage points in the median, but by 19 to 28 in copper, TiN and AuAl₂, and in an earlier test by 38 in VN."}, "notes": ["The spectrum is that of independent particles, without local fields or spin–orbit coupling. The free electrons' damping isn't calculated, but taken as 0.1 eV. The transitions between bands are smeared by 0.1 eV, and their lifetimes, which would smooth peaks and dips, are left out.", "A reflectance is a flat surface's at normal incidence, and the colour is that of its mirror reflection in daylight. They and ε are means over polarisations. The film is free-standing and has that mean ε, and the sunlight is AM1.5G. The sphere is far smaller than the wavelength, and a value for a range is a mean over photon energy.", "r²SCAN puts the filled d bands of Au too high, so any transitions from them begin too low, in a true metal by some tenths of an eV. r²SCAN misplaces the f levels of La, so the transitions from or to them are unreliable.", "The lowest plasmon is taken as the first energy at which ε₁ rises through zero with an ε₂ under 2, or under 5 if that zero is sharp. The strongest peak of energy loss can lie far higher. Over 8 eV ε₁ often grazes zero, so the plasmon can be many eV wide, and another zero could have counted. Its energy hasn't been tested against measurement."], "structure": {"cell": {"a": 8.017, "c": 3.988}, "sites": [["La", "3f", 0.4097, 0, 0], ["Au", "2d", "1/3", "2/3", 0.5], ["In", "3g", 0.7726, 0, 0.5]], "relaxed_in": "r²SCAN", "starting_structure": "a calculated one from the Alexandria database"}, "values": {"unscreened_plasma_energy_of_free_electrons_eV": 3.58, "least_unscreened_plasma_energy_over_polarisations_eV": 2.98, "polarisation_of_plasmon_and_onset": "along c", "lowest_plasmon_eV": 12.06, "interband_onset_eV": null, "reflectance_percent": {"450 nm": 46, "550 nm": 56, "633 nm": 62, "650 nm": 62}, "permittivity_at_633_nm": {"ε1": -8.3, "ε2": 18}, "interband_ε2": {"0.5 eV": 67, "0.75 eV": 51, "1 eV": 46, "1.25 eV": 33, "1.5 eV": 27, "2 eV": 17, "3 eV": 9.8, "5 eV": 5.7}, "plasmonic_quality_−ε1/ε2_at_633_nm": 0.45, "colour_CIELAB": {"L*": 80, "a*": 0, "b*": 10, "C*": 10}, "sunlight_absorbed_by_an_opaque_piece_percent": 38, "daylight_through_a_10_nm_film_percent": 30, "width_of_hyperbolic_range_eV": 0.0, "absorption_of_a_small_sphere_in_water_um2_per_um3": {"400 to 700 nm": 21, "700 to 1350 nm": 5.0}, "mean_interband_ε2_from_800_to_2500_nm": 44}, "ground_state": {"method": "r²SCAN", "program": "dft", "energy_above_hull_meV_per_atom": 45, "magnetic_order": "none"}, "notes_on_the_results": {"notes": ["The free electrons' plasma energy is 3.58 eV (3.0 across c and 4.5 along c). The plasmon is given for light polarised along c, where the crystal conducts best. That polarisation's ε₁ first rises through zero at 2.74 eV, but with an ε₂ of 6.9 that is too damped to count as a plasmon. The lowest zero that is sharp, or has little loss, is the plasmon at 12.06 eV.", "Up to 8 eV, the mean ε₂ of the transitions between bands has a local peak of 12 at 3.6 eV. For light polarised along c, the ε₂ of the transitions between bands is already over 1 at 0.3 eV, the lowest energy that is looked at, so no onset is given. A clear window, in which it stays under 1 just above the plasmon, is looked for only where the plasmon lies under 5 eV.", "At 633 nm, depending on the polarisation, it reflects 65% across c and 57% along c, a contrast of 8 points.", "The absorption of a small sphere of it in water has no strong, clear peak between 0.5 and 5 eV, but rises to 95 μm² per μm³ by 5 eV. The sphere's plasmon needs ε₁ near −3.5 and a small ε₂.", "From 2.75 eV to 3.64 eV, ε₁ is negative for one polarisation and positive for another, and that is the widest of several such stretches. But to count as hyperbolic it has to be larger in size than ε₂ in both, and no such range is 0.05 eV wide. Within that stretch it comes nearest at 2.96 eV, where ε is −2.8 + 11i across c and 2.4 + 8.3i along c."]}, "run_times": {"this_property": ["r²SCAN single point with independent-particle optics (8 atoms, 396 k-points, 156 bands, k·p interpolation between the k-points): 1.8 min on 4 vCPUs (AMD EPYC)."]}}